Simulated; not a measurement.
{"material": "amorphous Al₆₂Mg₂₃Si₁₅ oxide", "family": "silicate glasses and oxynitrides", "design": {"base": "Al", "second": "Si", "second_percent": 15, "third": "Mg", "third_percent": 23, "fourth": null, "fourth_percent": 0, "nitrogen": 0}, "nominal_atomic_percent": {"Al": 25.2, "Mg": 9.35, "O": 59.35, "Si": 6.1}, "method": "One cell of this glass, which learned potentials quenched from the melt and DFT then relaxed. One cell's values scatter about the glass's. Springs kept the hot anions from pairing. So fast a quench leaves more disorder than a real glass has, and the composition may really crystallise or unmix. VASP then calculated the cells in r²SCAN+rVV10 at one k-point, without spin. A cell counts as relaxed if no force is over 0.15 eV/Å. A learned potential proposes how the ions follow a strain or a field, and directions in which it slides are pinned. That can leave one cell's modulus a fifth too high. The moduli are Voigt's averages, an upper bound. Neighbours are counted within 1.32 times the cation's usual distance to its three nearest anions, and their means are over the cations. The mean bond length averages each kind of bond's median. The formation energy is from the elements' crystals and molecules, whose runs had their own cutoff and k-meshes, with no correction. The electrons' responses are plain r²SCAN's. The spectrum is of independent electrons on a finer mesh, with the empty bands raised by HSE06's shift. Tauc's line is fitted where α is 30,000 to 200,000 per cm, and no gap is given where it ends well below the cells' lowest transitions. The index is at 633 nm, from ε∞ in a finite field, with that spectrum's dispersion.", "check_against_measurements": {"summary": "Against measurements on dense films and bulk glasses of oxides and oxynitrides, this method's mean error, and its root-mean-square error in a change, were: density 1% low and 5% (45 cases); Young's modulus 18% low and 21% (29 cases); index 1% high and 3% (34 cases); dielectric constant κ 3% low and 37% (76 cases); Tauc gap 13% low and 23% (31 cases, and 1 with no value). Over amorphous materials of all sorts, they were 1% high and 2% for 50 bond lengths, and 1% high and 13% for 53 coordination numbers. No formation energy or thermal conductivity was compared.", "properties": {"density": {"bar": "met", "least_change_taken_as_resolved": "12%"}, "Young's modulus": {"bar": "missed, with an error in a change of 21% (23% among films), against a bar of 11% and 64% for predicting no change", "least_change_taken_as_resolved": "26%"}, "refractive index": {"bar": "missed, with an error in a change of 4.1% among films, against a bar of 3.5% and 19% for predicting no change", "least_change_taken_as_resolved": "7%"}, "dielectric constant κ": {"bar": "missed, with an error in a change of 37% (45% among films), against a bar of 15% and 90% for predicting no change", "least_change_taken_as_resolved": "45%"}, "Tauc gap": {"bar": "missed, with an error in a change of 23%, against a bar of 9% and 39% for predicting no change", "least_change_taken_as_resolved": "26%"}, "mean bond length": {"bar": "missed, with an error in a change of 2.7% among films, against a bar of 2% and 22% for predicting no change", "least_change_taken_as_resolved": "4%"}, "mean coordination number": {"bar": "missed, with an error in a change of 13% (15% among films), against a bar of 10% and 69% for predicting no change", "least_change_taken_as_resolved": "17%"}}}, "atoms_in_the_cell": {"Al": 26, "Mg": 9, "O": 60, "Si": 6}, "density_g_per_cm3": 2.919, "youngs_modulus_gpa": 125.596, "mean_coordination": 4.415, "mean_bond_length_angstrom": 1.824, "formation_energy_ev_per_atom": -3.124, "static_dielectric_constant": 9.46, "refractive_index": 1.631, "tauc_gap_ev": 5.456, "bulk_modulus_gpa": 98.658, "shear_modulus_gpa": 48.763, "electronic_dielectric_constant": 2.621, "hse06_gap_between_levels_at_gamma_ev": 5.165, "failures": [], "structure_from_the_learned_potential": {"cubic_cell_side_angstrom": 10.529, "positions_angstrom": {"Al": [[7.851, 4.407, 0.494], [4.38, 10.205, 6.933], [0.903, 7.137, 4.64], [8.168, 3.803, 7.924], [9.779, 4.786, 5.853], [4.421, 4.235, 0.211], [2.348, 4.79, 5.669], [0.395, 10.119, 5.04], [1.872, 8.1, 9.587], [3.906, 6.822, 0.884], [5.94, 7.492, 6.337], [3.821, 3.206, 7.665], [3.866, 1.478, 0.145], [8.707, 0.994, 4.434], [10.031, 9.995, 8.343], [7.4, 8.754, 4.396], [2.483, 5.459, 8.871], [9.315, 9.323, 2.328], [4.9, 8.541, 8.769], [3.167, 3.809, 2.67], [7.901, 8.105, 9.091], [7.671, 3.919, 4.703], [5.565, 0.718, 4.096], [9.319, 7.737, 6.713], [6.192, 2.343, 1.382], [0.727, 3.712, 0.701]], "Mg": [[2.489, 8.002, 6.588], [0.78, 2.471, 3.833], [9.983, 5.411, 9.266], [6.853, 0.698, 9.283], [1.163, 0.168, 0.485], [9.658, 5.379, 2.52], [6.445, 1.991, 6.557], [4.435, 8.37, 3.234], [0.435, 2.497, 6.837]], "O": [[2.849, 0.479, 1.459], [2.887, 7.808, 2.166], [2.287, 6.454, 5.357], [5.493, 7.463, 1.65], [2.926, 2.229, 3.575], [8.0, 2.543, 0.963], [1.34, 3.902, 2.347], [5.612, 1.11, 0.27], [5.181, 0.711, 5.842], [8.874, 0.084, 1.256], [0.131, 1.957, 0.671], [0.867, 3.892, 5.408], [0.739, 9.409, 9.499], [7.739, 7.982, 5.978], [3.63, 4.429, 4.5], [7.171, 10.477, 4.164], [3.653, 8.268, 10.008], [7.694, 2.242, 5.137], [8.348, 9.837, 8.857], [2.577, 0.863, 9.625], [9.244, 7.195, 8.381], [3.932, 5.737, 9.865], [6.183, 4.525, 4.148], [6.103, 3.981, 0.661], [9.718, 4.594, 0.739], [0.401, 0.998, 8.133], [2.615, 10.077, 7.285], [7.943, 8.156, 2.742], [8.05, 4.797, 9.333], [7.953, 4.615, 6.339], [9.202, 4.51, 4.141], [0.471, 6.803, 2.954], [2.506, 2.083, 7.236], [0.432, 9.046, 1.73], [4.227, 3.02, 9.319], [1.889, 7.017, 8.234], [10.153, 9.292, 6.722], [10.142, 6.546, 5.71], [7.707, 7.922, 0.249], [5.831, 1.993, 2.998], [1.443, 8.72, 5.024], [3.711, 2.904, 1.179], [3.804, 5.252, 1.744], [1.367, 0.371, 3.68], [5.247, 10.273, 8.472], [5.197, 5.946, 6.173], [9.439, 9.701, 4.066], [9.963, 4.042, 7.572], [9.479, 1.875, 3.046], [5.083, 3.393, 6.427], [4.416, 8.405, 6.952], [7.451, 2.222, 8.154], [1.332, 7.016, 0.355], [1.318, 4.471, 9.746], [7.751, 5.774, 1.747], [6.368, 7.69, 8.303], [4.109, 10.299, 3.592], [2.865, 4.646, 7.352], [5.746, 8.165, 4.613], [10.242, 1.231, 5.45]], "Si": [[9.252, 1.632, 1.467], [5.081, 4.631, 5.286], [1.304, 7.676, 1.826], [2.028, 0.813, 8.135], [7.117, 7.25, 1.566], [2.832, 0.693, 3.07]]}}, "structure_relaxed_by_dft": {"cubic_cell_side_angstrom": 10.524, "positions_angstrom": {"Al": [[7.844, 4.405, 0.496], [4.368, 10.206, 6.922], [0.903, 7.132, 4.635], [8.153, 3.817, 7.926], [9.774, 4.787, 5.854], [4.41, 4.223, 0.207], [2.347, 4.783, 5.662], [0.391, 10.109, 5.05], [1.865, 8.092, 9.576], [3.916, 6.817, 0.884], [5.942, 7.497, 6.327], [3.825, 3.199, 7.653], [3.858, 1.471, 0.145], [8.701, 0.997, 4.44], [10.02, 9.993, 8.344], [7.416, 8.754, 4.399], [2.49, 5.455, 8.855], [9.311, 9.32, 2.328], [4.894, 8.542, 8.761], [3.144, 3.814, 2.663], [7.897, 8.095, 9.088], [7.669, 3.926, 4.699], [5.56, 0.717, 4.098], [9.326, 7.734, 6.713], [6.202, 2.336, 1.382], [0.738, 3.705, 0.693]], "Mg": [[2.493, 7.99, 6.572], [0.774, 2.469, 3.843], [9.972, 5.405, 9.262], [6.846, 0.697, 9.279], [1.169, 0.168, 0.482], [9.696, 5.338, 2.512], [6.445, 1.989, 6.558], [4.438, 8.359, 3.237], [0.426, 2.501, 6.844]], "O": [[2.85, 0.468, 1.458], [2.893, 7.805, 2.157], [2.29, 6.445, 5.346], [5.5, 7.448, 1.65], [2.912, 2.232, 3.565], [8.001, 2.553, 0.974], [1.313, 3.917, 2.358], [5.607, 1.108, 0.277], [5.171, 0.724, 5.839], [8.857, 0.083, 1.256], [0.138, 1.953, 0.676], [0.864, 3.887, 5.416], [0.737, 9.407, 9.495], [7.744, 7.973, 5.98], [3.625, 4.421, 4.49], [7.169, 10.479, 4.18], [3.643, 8.261, 9.995], [7.692, 2.248, 5.141], [8.336, 9.83, 8.848], [2.571, 0.862, 9.618], [9.248, 7.194, 8.379], [3.934, 5.729, 9.858], [6.185, 4.533, 4.135], [6.092, 3.973, 0.668], [9.719, 4.578, 0.723], [0.39, 1.005, 8.137], [2.602, 10.067, 7.275], [7.942, 8.154, 2.743], [8.032, 4.812, 9.332], [7.946, 4.618, 6.335], [9.206, 4.502, 4.141], [0.473, 6.801, 2.951], [2.506, 2.079, 7.228], [0.437, 9.054, 1.735], [4.237, 3.01, 9.304], [1.892, 7.01, 8.22], [10.156, 9.293, 6.722], [10.141, 6.543, 5.71], [7.718, 7.904, 0.251], [5.82, 1.987, 2.993], [1.442, 8.713, 5.02], [3.652, 2.907, 1.157], [3.797, 5.247, 1.742], [1.362, 0.364, 3.687], [5.235, 10.277, 8.464], [5.192, 5.951, 6.161], [9.427, 9.69, 4.071], [9.952, 4.05, 7.577], [9.475, 1.868, 3.05], [5.084, 3.395, 6.414], [4.416, 8.408, 6.941], [7.446, 2.227, 8.156], [1.318, 7.017, 0.353], [1.329, 4.471, 9.736], [7.761, 5.758, 1.753], [6.362, 7.69, 8.299], [4.107, 10.292, 3.595], [2.866, 4.637, 7.343], [5.754, 8.172, 4.608], [10.239, 1.232, 5.453]], "Si": [[9.25, 1.629, 1.469], [5.077, 4.635, 5.273], [1.306, 7.678, 1.826], [2.017, 0.81, 8.129], [7.128, 7.237, 1.574], [2.826, 0.687, 3.071]]}}, "run_times": ["melt and quench on the learned potential PET-MAD-S 1.6 (with VASP's single points, to correct its pressure), 6 runs (96 to 103 atoms): 4,538 to 5,145 s each on 4 vCPUs (AMD EPYC).", "r²SCAN+rVV10 relaxation in VASP, 6 runs (96 to 103 atoms): 236 to 518 s each on 16 vCPUs (AMD EPYC).", "r²SCAN response to a field in VASP, 4 runs (96 to 103 atoms): 493 to 792 s each on 16 vCPUs (AMD EPYC, Intel Xeon).", "r²SCAN+rVV10 force constants in VASP, 4 runs (96 to 103 atoms): 438 to 953 s each on 16 vCPUs (AMD EPYC).", "r²SCAN+rVV10 elastic constants in VASP, 5 runs (96 to 103 atoms): 640 to 912 s each on 16 vCPUs (AMD EPYC, Intel Xeon).", "HSE06 levels in VASP, 4 runs (96 to 103 atoms): 115 to 197 s each on 16 vCPUs (AMD EPYC).", "r²SCAN optical spectrum in VASP, 4 runs (96 to 103 atoms): 392 to 685 s each on 16 vCPUs (AMD EPYC).", "r²SCAN+rVV10 elastic constants in VASP, with no result: 782 s on 16 vCPUs (AMD EPYC)."]}